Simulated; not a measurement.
{"material": "IrTe₂ on 6H-SiC(000-1)", "family": "contacts to silicon carbide", "design": {"semiconductor": "6H-SiC", "face": "(000-1)", "contact": "IrTe2"}, "name": "IrTe₂ on 6H-SiC(000-1)", "semiconductor": "6H-SiC", "semiconductor_face": "(000-1)", "contact": "IrTe2", "contact_structure": "relaxed from COD 9009106", "contact_space_group": "P-3m1", "spin": "none, so any magnetic order is left out", "terminating_element": null, "segregated_element": null, "method": "Periodic cells of alternating semiconductor and contact, each with two interfaces and its own orientation of the contact, which takes the strain. The learned potential PET-MAD chose each cell's endings and arrangement. Our DFT code then relaxed all but the semiconductor's middle in r²SCAN (PAW, 480 eV). A barrier joins r²SCAN's Fermi level to the bulk's HSE06 band edges through the electrostatic potential in that middle, with spin–orbit coupling in the valence edge. It is the named face's, and the interface energy is the mean of that face's and the opposite one's. The interface energy is against the bulk semiconductor and the strained contact, whose strain energy is the learned potential's, at the chemical potentials given, which are in the middle of any range that is left free, and against the pure element for any added atoms. That with no reservoir has each cell at the potentials that favour it least, of those that the two crystals allow. A relaxation has settled once its forces are under 0.12 eV/Å and the next step promises under 0.03 eV, or once they are under 0.35 eV/Å and two steps have gained under 0.03 eV.", "check_against_measurements": {"summary": "This method failed its comparison with measurements on such contacts. Against 8 published barriers of cleanly laid or reacted contacts on bare 6H-SiC, it was 0.39 eV off (root mean square), and 0.18 eV too high on average. Seven more, on oxygen-covered 3C-SiC, were 0.71 eV too low. Over all 15, the difference between two contacts was 0.51 eV off, which is worse than the 0.41 eV of predicting none, and had the right sign in only 12 of 23 pairs that differ by 0.2 eV or more. Most compounds, and interface energies, are unchecked. The calculated gaps are 0.11 to 0.14 eV under the measured ones in Hara's thesis (Kyoto University). So these values are this method's, and aren't known to be a real contact's.", "properties": {}}, "notes": ["on this polar face the barrier is rough, as the potential's slope in the semiconductor's middle is followed in a straight line to the face", "every interface is clean and at 0 K; the search lets the outer 3 to 4 Å of each crystal mix, which for a reactive metal can take up most or all of the contact, as that may be only 11 Å thick", "the search is short and can miss the lowest arrangement, and the barriers have no image lowering or band bending", "the k-mesh is shifted to leave out the zone's centre, so states at a band's very edge aren't sampled; a negative barrier means that the Fermi level lies in the band, and its size is rough", "VASP supplied the band edges' small steps from the k-mesh to the true extrema, and the spin–orbit shift", "the search could add or remove outer atoms, so the element that meets the contact needn't be the one that usually ends this face"], "caution": "Some of these results are doubtful; see the notes after them.", "electron_barrier_eV": 1.78, "hole_barrier_eV": 1.13, "hse06_band_gap_eV": 2.91, "interface_energy_J_per_m2": 1.09, "interface_energy_with_no_reservoir_J_per_m2": 1.57, "values_are": "means over the cells", "cells_without_a_result": 0, "barrier_standard_error_eV": 0.27, "barrier_standard_error_is": "from the 0.27 eV by which such a contact's cells usually scatter", "chemical_potentials_against_the_elements_eV": {"Si": -0.36, "C": -0.36, "Ir": -0.46, "Te": -0.23}, "cells": [{"contact_face": "(0001)", "contact_strains_percent": [2.8, 2.8], "area_angstrom2": 57.4, "formula": "C63Ir14Si70Te24", "electron_barrier_eV": 1.78, "hole_barrier_eV": 1.13, "interface_energy_J_per_m2": 1.09, "rough_electron_barrier_at_the_opposite_face_eV": 0.9, "k_mesh": [4, 4, 1], "largest_force_eV_per_angstrom": 0.086, "relaxation_settled": true, "thickest_mixed_layer_angstrom": 1.5, "contact_atoms": 38, "contact_atoms_over_3.6_angstrom_from_the_semiconductors": 24, "structure_from_the_learned_potential": {"lattice_angstrom": [[6.153, 5.329, 0.0], [-7.692, 2.664, 0.0], [-3.623, 0.815, 41.618]], "species": ["Te", "Te", "Te", "Te", "Te", "Te", "Ir", "Ir", "Te", "Te", "Si", "Si", "Si", "Si", "Si", "Si", "Si", "C", "C", "C", "C", "C", "C", "C", "Si", "Si", "Si", "Si", "Si", "Si", "Si", "C", "C", "C", "C", "C", "C", "C", "Si", "Si", "Si", "Si", "Si", "Si", "Si", "C", "C", "C", "C", "C", "C", "C", "Si", "Si", "Si", "Si", "Si", "Si", "Si", "C", "C", "C", "C", "C", "C", "C", "Si", "Si", "Si", "Si", "Si", "Si", "Si", "C", "C", "C", "C", "C", "C", "C", "Si", "Si", "Si", "Si", "Si", "Si", "Si", "C", "C", "C", "C", "C", "C", "C", "Si", "Si", "Si", "Si", "Si", "Si", "Si", "C", "C", "C", "C", "C", "C", "C", "Si", "Si", "Si", "Si", "Si", "Si", "Si", "C", "C", "C", "C", "C", "C", "C", "Si", "Si", "Si", "Si", "Si", "Si", "Si", "C", "C", "C", "C", "C", "C", "C", "Si", "Si", "Si", "Si", "Si", "Si", "Ir", "Ir", "Ir", "Ir", "Si", "Te", "Te", "Te", "Te", "Te", "Te", "Te", "Te", "Ir", "Ir", "Ir", "Ir", "Te", "Te", "Te", "Te", "Te", "Te", "Te", "Te", "Ir", "Ir", "Ir", "Ir"], "cartesian_positions_angstrom": [[2.783, 3.748, -15.868], [-4.145, 2.421, -15.849], [-0.271, 1.105, -15.678], [-1.125, 5.057, -15.684], [1.045, 3.678, -12.913], [-2.404, 2.51, -12.894], [-0.115, 1.235, -12.878], [-1.295, 4.947, -12.864], [0.156, 7.264, -12.829], [4.59, 4.272, -12.826], [-0.014, 1.707, -10.526], [-1.504, 4.52, -10.523], [1.501, 4.359, -10.392], [-3.023, 1.835, -10.388], [0.017, 7.126, -10.332], [4.608, 4.443, -10.304], [-4.617, 4.442, -10.29], [1.573, 6.192, -9.851], [-0.042, 3.512, -9.795], [-3.052, 3.602, -9.77], [3.063, 3.547, -9.744], [-6.151, 3.565, -9.742], [-1.551, 0.888, -9.749], [-1.524, 6.251, -9.73], [-0.015, 3.541, -7.903], [1.552, 6.208, -7.896], [-1.538, 0.895, -7.86], [-1.532, 6.223, -7.852], [-3.067, 3.566, -7.864], [-6.158, 3.561, -7.852], [3.068, 3.552, -7.838], [0.01, 5.323, -7.274], [-4.61, 2.66, -7.272], [3.078, 5.331, -7.251], [1.527, 2.669, -7.247], [-1.542, 2.667, -7.25], [-3.075, 5.336, -7.243], [6.152, 5.335, -7.242], [-4.612, 2.662, -5.356], [-3.075, 5.33, -5.342], [-1.538, 2.668, -5.348], [0.006, 5.327, -5.36], [0.002, 0.002, -5.344], [1.535, 2.667, -5.346], [3.076, 5.331, -5.346], [-6.15, 3.553, -4.725], [3.076, 3.553, -4.723], [-3.078, 3.552, -4.724], [-1.534, 6.216, -4.726], [-1.538, 0.89, -4.723], [-0.001, 3.555, -4.724], [1.538, 6.217, -4.726], [-6.153, 3.553, -2.831], [3.077, 3.553, -2.831], [-3.077, 3.553, -2.831], [-1.538, 6.217, -2.831], [-1.538, 0.888, -2.831], [0.0, 3.553, -2.831], [1.538, 6.217, -2.831], [0.0, 1.776, -2.204], [1.538, 4.441, -2.204], [-4.615, 4.441, -2.204], [4.615, 4.441, -2.204], [-3.077, 1.776, -2.204], [-1.538, 4.441, -2.204], [0.0, 7.105, -2.204], [0.0, 1.776, -0.317], [1.538, 4.441, -0.317], [-4.615, 4.441, -0.317], [4.615, 4.441, -0.317], [-3.077, 1.776, -0.317], [-1.538, 4.441, -0.317], [0.0, 7.105, -0.317], [-4.615, 2.664, 0.307], [-3.077, 5.329, 0.307], [-1.538, 2.664, 0.307], [0.0, 5.329, 0.307], [0.0, 0.0, 0.307], [1.538, 2.664, 0.307], [3.077, 5.329, 0.307], [-4.615, 2.664, 2.2], [-3.077, 5.329, 2.2], [-1.538, 2.664, 2.2], [0.0, 5.329, 2.2], [0.0, 0.0, 2.2], [1.538, 2.664, 2.2], [3.077, 5.329, 2.2], [0.0, 1.776, 2.831], [1.538, 4.441, 2.831], [-4.615, 4.441, 2.831], [4.615, 4.441, 2.831], [-3.077, 1.776, 2.831], [-1.538, 4.441, 2.831], [0.0, 7.105, 2.831], [0.002, 1.773, 4.724], [1.539, 4.441, 4.722], [-4.617, 4.441, 4.722], [4.614, 4.436, 4.721], [-3.078, 1.774, 4.718], [-1.537, 4.435, 4.722], [0.003, 7.105, 4.725], [-6.149, 3.554, 5.358], [3.073, 3.553, 5.353], [-3.082, 3.549, 5.342], [-1.536, 6.212, 5.34], [-1.543, 0.884, 5.34], [0.006, 3.55, 5.347], [1.542, 6.216, 5.353], [-1.534, 6.211, 7.227], [-1.546, 0.887, 7.229], [-3.086, 3.542, 7.231], [0.009, 3.552, 7.242], [1.545, 6.21, 7.25], [3.068, 3.553, 7.251], [-6.148, 3.554, 7.257], [-1.54, 2.668, 7.824], [-0.007, -0.001, 7.826], [-3.082, 5.322, 7.833], [0.009, 5.33, 7.856], [-4.616, 2.647, 7.893], [3.082, 5.323, 7.897], [1.539, 2.665, 7.907], [-0.02, 0.011, 9.705], [-1.527, 2.694, 9.71], [-3.085, 5.32, 9.714], [0.012, 5.313, 9.763], [-4.619, 2.633, 9.816], [3.106, 5.325, 9.821], [1.526, 2.679, 9.849], [-1.544, 6.232, 10.292], [-3.085, 3.544, 10.345], [-1.514, 0.941, 10.348], [-6.177, 3.519, 10.367], [-0.031, 3.571, 10.4], [3.113, 3.532, 10.45], [1.558, 6.172, 10.475], [-1.653, 5.955, 12.138], [-6.521, 3.352, 12.207], [-2.876, 3.73, 12.218], [-1.199, 1.332, 12.213], [3.567, 3.416, 12.343], [1.56, 5.783, 12.371], [-0.536, 3.767, 12.54], [-4.755, 4.013, 13.548], [3.518, 5.441, 13.624], [-0.096, 6.79, 13.672], [0.787, 2.564, 14.089], [-3.97, 2.003, 15.083], [-0.9, 4.622, 15.104], [-0.325, 0.434, 15.196], [2.903, 3.397, 15.366], [-1.654, 2.289, 17.952], [-5.502, 3.614, 17.954], [1.424, 4.959, 17.978], [-2.42, 6.289, 17.987], [-3.197, 4.066, 19.24], [0.649, 2.738, 19.238], [-0.118, 6.743, 19.246], [3.738, 5.411, 19.248], [-0.893, 4.51, 20.54], [2.954, 3.177, 20.535], [-3.964, 1.846, 20.545], [-0.11, 0.526, 20.548], [-1.654, 2.325, 23.286], [-5.444, 3.674, 23.24], [1.468, 5.016, 23.255], [-2.398, 6.349, 23.298], [-3.17, 4.126, 24.615], [0.69, 2.778, 24.559], [-0.056, 6.798, 24.598], [3.743, 5.44, 24.636]]}, "structure_relaxed_in_r2scan": {"lattice_angstrom": [[6.153, 5.329, 0.0], [-7.692, 2.664, 0.0], [-3.51, 0.804, 41.766]], "species": ["Te", "Te", "Te", "Te", "Te", "Te", "Ir", "Ir", "Te", "Te", "Si", "Si", "Si", "Si", "Si", "Si", "Si", "C", "C", "C", "C", "C", "C", "C", "Si", "Si", "Si", "Si", "Si", "Si", "Si", "C", "C", "C", "C", "C", "C", "C", "Si", "Si", "Si", "Si", "Si", "Si", "Si", "C", "C", "C", "C", "C", "C", "C", "Si", "Si", "Si", "Si", "Si", "Si", "Si", "C", "C", "C", "C", "C", "C", "C", "Si", "Si", "Si", "Si", "Si", "Si", "Si", "C", "C", "C", "C", "C", "C", "C", "Si", "Si", "Si", "Si", "Si", "Si", "Si", "C", "C", "C", "C", "C", "C", "C", "Si", "Si", "Si", "Si", "Si", "Si", "Si", "C", "C", "C", "C", "C", "C", "C", "Si", "Si", "Si", "Si", "Si", "Si", "Si", "C", "C", "C", "C", "C", "C", "C", "Si", "Si", "Si", "Si", "Si", "Si", "Si", "C", "C", "C", "C", "C", "C", "C", "Si", "Si", "Si", "Si", "Si", "Si", "Ir", "Ir", "Ir", "Ir", "Si", "Te", "Te", "Te", "Te", "Te", "Te", "Te", "Te", "Ir", "Ir", "Ir", "Ir", "Te", "Te", "Te", "Te", "Te", "Te", "Te", "Te", "Ir", "Ir", "Ir", "Ir"], "cartesian_positions_angstrom": [[2.756, 3.714, -15.843], [-4.148, 2.368, -15.827], [-0.296, 1.059, -15.678], [-1.119, 5.03, -15.678], [1.042, 3.613, -12.9], [-2.376, 2.555, -12.879], [-0.146, 1.21, -12.866], [-1.231, 4.952, -12.842], [0.169, 7.321, -12.826], [4.591, 4.218, -12.822], [-0.015, 1.695, -10.516], [-1.482, 4.52, -10.515], [1.505, 4.357, -10.385], [-3.021, 1.83, -10.378], [0.015, 7.122, -10.334], [4.607, 4.44, -10.303], [-4.612, 4.436, -10.263], [1.572, 6.191, -9.853], [-0.032, 3.505, -9.781], [-3.04, 3.597, -9.776], [3.066, 3.548, -9.738], [-6.151, 3.555, -9.738], [-1.548, 0.883, -9.738], [-1.527, 6.25, -9.724], [-0.014, 3.534, -7.898], [1.552, 6.204, -7.894], [-1.539, 0.892, -7.857], [-1.533, 6.224, -7.851], [-3.068, 3.568, -7.87], [-6.16, 3.561, -7.852], [3.068, 3.551, -7.836], [0.009, 5.32, -7.27], [-4.611, 2.66, -7.269], [3.078, 5.329, -7.242], [1.531, 2.667, -7.237], [-1.544, 2.666, -7.242], [-3.076, 5.335, -7.237], [6.151, 5.333, -7.232], [-4.614, 2.66, -5.358], [-3.077, 5.33, -5.343], [-1.54, 2.666, -5.348], [0.006, 5.327, -5.361], [0.002, 0.001, -5.343], [1.533, 2.665, -5.346], [3.075, 5.331, -5.346], [-6.15, 3.553, -4.723], [3.075, 3.554, -4.722], [-3.08, 3.552, -4.724], [-1.535, 6.214, -4.725], [-1.538, 0.889, -4.721], [-0.002, 3.554, -4.723], [1.538, 6.217, -4.724], [-6.153, 3.553, -2.831], [3.077, 3.553, -2.831], [-3.077, 3.553, -2.831], [-1.538, 6.217, -2.831], [-1.538, 0.888, -2.831], [0.0, 3.553, -2.831], [1.538, 6.217, -2.831], [0.0, 1.776, -2.204], [1.538, 4.441, -2.204], [-4.615, 4.441, -2.204], [4.615, 4.441, -2.204], [-3.077, 1.776, -2.204], [-1.538, 4.441, -2.204], [0.0, 7.105, -2.204], [0.0, 1.776, -0.317], [1.538, 4.441, -0.317], [-4.615, 4.441, -0.317], [4.615, 4.441, -0.317], [-3.077, 1.776, -0.317], [-1.538, 4.441, -0.317], [0.0, 7.105, -0.317], [-4.615, 2.664, 0.307], [-3.077, 5.329, 0.307], [-1.538, 2.664, 0.307], [0.0, 5.329, 0.307], [0.0, 0.0, 0.307], [1.538, 2.664, 0.307], [3.077, 5.329, 0.307], [-4.615, 2.664, 2.2], [-3.077, 5.329, 2.2], [-1.538, 2.664, 2.2], [0.0, 5.329, 2.2], [0.0, 0.0, 2.2], [1.538, 2.664, 2.2], [3.077, 5.329, 2.2], [0.0, 1.776, 2.831], [1.538, 4.441, 2.831], [-4.615, 4.441, 2.831], [4.615, 4.441, 2.831], [-3.077, 1.776, 2.831], [-1.538, 4.441, 2.831], [0.0, 7.105, 2.831], [-0.004, 1.781, 4.725], [1.535, 4.448, 4.721], [-4.62, 4.449, 4.721], [4.611, 4.442, 4.722], [-3.081, 1.779, 4.717], [-1.541, 4.441, 4.721], [0.001, 7.111, 4.725], [-6.153, 3.562, 5.352], [3.067, 3.562, 5.35], [-3.087, 3.554, 5.338], [-1.538, 6.218, 5.339], [-1.547, 0.89, 5.34], [0.002, 3.558, 5.346], [1.54, 6.222, 5.352], [-1.537, 6.224, 7.225], [-1.552, 0.9, 7.228], [-3.09, 3.554, 7.225], [0.0, 3.563, 7.242], [1.539, 6.222, 7.248], [3.058, 3.562, 7.246], [-6.156, 3.568, 7.251], [-1.549, 2.683, 7.826], [-0.013, 0.011, 7.822], [-3.088, 5.335, 7.823], [0.004, 5.342, 7.863], [-4.624, 2.662, 7.879], [3.076, 5.332, 7.89], [1.53, 2.678, 7.909], [-0.027, 0.024, 9.693], [-1.534, 2.708, 9.712], [-3.098, 5.34, 9.694], [-0.003, 5.329, 9.772], [-4.624, 2.656, 9.792], [3.101, 5.347, 9.809], [1.509, 2.69, 9.851], [-1.561, 6.246, 10.297], [-3.096, 3.568, 10.337], [-1.517, 0.957, 10.346], [-6.183, 3.524, 10.363], [-0.046, 3.588, 10.412], [3.098, 3.554, 10.441], [1.553, 6.202, 10.463], [-1.691, 5.987, 12.137], [-6.526, 3.324, 12.186], [-2.922, 3.822, 12.184], [-1.178, 1.311, 12.199], [3.515, 3.432, 12.322], [1.629, 5.944, 12.337], [-0.6, 3.761, 12.558], [-4.788, 4.02, 13.573], [3.513, 5.424, 13.619], [-0.089, 6.761, 13.647], [0.766, 2.557, 14.08], [-3.99, 1.989, 15.129], [-0.811, 4.56, 15.099], [-0.311, 0.372, 15.18], [2.98, 3.395, 15.344], [-1.638, 2.203, 18.064], [-5.474, 3.531, 18.036], [1.466, 4.879, 18.063], [-2.42, 6.225, 18.097], [-3.183, 3.988, 19.32], [0.668, 2.658, 19.327], [-0.107, 6.673, 19.333], [3.744, 5.33, 19.355], [-0.882, 4.433, 20.62], [2.951, 3.091, 20.651], [-3.974, 1.77, 20.662], [-0.107, 0.446, 20.645], [-1.538, 2.282, 23.459], [-5.344, 3.629, 23.408], [1.572, 4.96, 23.424], [-2.3, 6.297, 23.452], [-3.07, 4.074, 24.784], [0.786, 2.725, 24.776], [0.029, 6.74, 24.778], [3.849, 5.393, 24.807]]}}], "notes_on_the_results": {"notes": ["in its cell the two crystals have mixed, so the interface isn't abrupt: the barrier there is that of the mixed layer found, and not of the contact's own crystal and face, and the interface energy includes the heat of that reaction, as far as this thin cell and short search let it go", "the search could add or remove atoms at the chemical potentials given, as if from a reservoir, and the interface energy includes what that gained; had the two crystals been their only source, with pure elements left over, the same cells would give 1.57 J/m², or less if those elements reacted in turn"]}, "run_times": ["structure search with the learned potential PET-MAD, 2 runs (171 to 188 atoms): 714 to 1,005 s each on 16 vCPUs (AMD EPYC).", "r²SCAN relaxation in our DFT code (171 atoms): 299 s on 16 vCPUs (Intel Xeon).", "r²SCAN single point in our DFT code (171 atoms): 1,877 s on 16 vCPUs (Intel Xeon)."]}